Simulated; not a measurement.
{"formula": "In3Te2Se", "space_group": "I4/mmm", "property": "orbital make-up of the electronic states", "method": {"name": "r²SCAN+rVV10, with Löwdin's projections of the states", "program": "our DFT code", "known_error": "In our tests on 61 crystals, our DFT code and VASP agreed within 0.05 eV on a centre and 1 point on a share nine times in ten, but another choice of orbitals often changes a share by 10 to 60% of itself, and typically moves a centre by 0.1 eV, or by 0.3 for an early metal's d and 0.7 for a metal's p."}, "notes": ["Our DFT code projects the states on free atoms' orbitals, made orthogonal by Löwdin's method, and our own script averages over energy, so counts and shares are approximate.", "A shell's centre is the mean energy of the middle 80% of its filled states, over all its element's atoms, and its marks are the means around their 10% and 90% points. Its count includes its share of the bonds, so a formally empty shell has one too.", "Energies are from the Fermi level, and states are counted down to −17 eV. A shell may have gaps between its marks, so its centre is a mean and needn't be a level. Weight in a distant band can pull a mark far out, and the centre too.", "Densities of states are of both spins, and are converged to about 5%, except beside narrow peaks and in dips. Those at the Fermi level are averaged over about 0.1 eV, so beside a steep edge they take in its tail.", "The rest of the states lies in shells that aren't named, such as most elements' outer s, or in no orbital, as between the atoms.", "These states are calculated without spin–orbit coupling, which would split In 5p, Se 4p and Te 5p."], "structure": {"cell": {"a": 4.292, "c": 18.31}, "sites": [["In", "2a", 0, 0, 0], ["In", "4e", 0, 0, 0.3425], ["Te", "4e", 0, 0, 0.1672], ["Se", "2b", 0, 0, 0.5]], "relaxed_in": "r²SCAN+rVV10", "starting_structure": "a calculated one from the Alexandria database"}, "values": {"filled_shells": {"In 5s": {"electrons_per_atom": 1.4, "centre_eV": -4.78, "lower_mark_eV": -8.4, "upper_mark_eV": -0.6}, "In 5p": {"electrons_per_atom": 1.5, "centre_eV": null, "lower_mark_eV": null, "upper_mark_eV": -1.4}, "Te 5s": {"electrons_per_atom": 1.7, "centre_eV": -11.8, "lower_mark_eV": -12.8, "upper_mark_eV": -7.7}, "Te 5p": {"electrons_per_atom": 4.2, "centre_eV": -3.52, "lower_mark_eV": -6.4, "upper_mark_eV": -1.6}, "Se 4p": {"electrons_per_atom": 4.5, "centre_eV": -3.45, "lower_mark_eV": -6.1, "upper_mark_eV": -1.7}}, "states_at_the_fermi_level_per_eV_per_atom": 0.47, "mean_states_per_eV_per_atom_in_ranges_from_the_fermi_level": {"−1.5 to 0 eV": 0.25, "−0.3 to 0 eV": 0.4, "0 to 0.3 eV": 0.5, "0 to 1.5 eV": 0.33}, "shares_at_the_fermi_level_percent": {"In 5s": 38, "Te 5p": 26, "In 5p": 18, "Se 4p": 13, "Te 5s": 2, "the rest": 3}, "states_at_the_fermi_level_per_eV_per_atom_of_its_element": {"In 5s": 0.35, "In 5p": 0.17, "Te 5s": 0.024, "Te 5p": 0.36, "Se 4p": 0.37}}, "ground_state": {"method": "r²SCAN+rVV10", "program": "our DFT code", "energy_above_hull_meV_per_atom": 76, "magnetic_order": "none"}, "notes_on_the_results": {"notes": ["Part of In 5p lies far down, among the s bands, which pull its lower mark down to −12.7 eV, and can pull its centre too, which comes out at −5.24 eV, so neither is given as a value.", "Within 1.5 eV of the Fermi level the density of states, per eV and atom and averaged over about 0.1 eV, is highest (0.51) at +0.15 eV. It stays above half of that from −0.62 to +1.03 eV. Within 1.5 eV of the Fermi level it is lowest (0.049) at the upper end of that range.", "The remaining notes are on the crystal's structure and ground state.", "The crystal's relaxation began in space group Cmcm with 12 atoms in the primitive cell, and ended within 0.03 Å of the higher symmetry of space group I4/mmm."]}, "run_times": {"this_property": ["Our DFT code, r²SCAN+rVV10 single point with density of states (6 atoms, 9×9×9 k-mesh, 16×16×16 k-mesh for the density of states): 15 s on 16 vCPUs (AMD EPYC)."]}}